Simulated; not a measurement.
{"formula": "YAlCO", "space_group": "R-3m", "property": "band gap", "method": {"name": "HSE06, without phonons or spin–orbit coupling, but for the values that name the coupling", "program": "dft", "known_error": "In our tests on 150 semiconductors to which it gave 1 to 4 eV, HSE06 missed the measured gap by 0.3 eV on average, and was up to about 1 eV too narrow in ionic ones."}, "notes": ["Coordinates of k are in the reciprocal axes of the conventional cell."], "structure": {"cell": {"a": 3.459, "c": 30.948}, "sites": [["Y", "3a", 0, 0, 0], ["Y", "3b", 0, 0, 0.5], ["Al", "6c", 0, 0, 0.2407], ["C", "6c", 0, 0, 0.1147], ["O", "6c", 0, 0, 0.2993]], "relaxed_in": "r²SCAN", "starting_structure": "a calculated one from the Open Quantum Materials Database"}, "values": {"band_gap_eV": 1.26, "gap_type": "indirect", "valence_top_at": "Γ", "conduction_bottom_at": "zone-boundary point k = (0, 0.5, 1)", "least_direct_gap_eV": 1.96, "least_direct_gap_at": "zone-boundary point k = (0, 0.5, 1)", "band_gap_with_spin_orbit_eV": 1.26}, "ground_state": {"method": "r²SCAN", "program": "dft", "energy_above_hull_meV_per_atom": 19, "band_gap_eV": 0.82, "magnetic_order": "none"}, "notes_on_the_results": {"notes": ["Spin–orbit coupling doesn't change the gap in r²SCAN on this structure, and so is taken not to change HSE06's."]}, "run_times": {"this_property": ["HSE06 single point (8 atoms, 128 k-points): 9 s on 16 vCPUs (Intel Xeon).", "r²SCAN+SOC single point with band energies (8 atoms, 128 k-points, with a search for the band edges over many further k-points): 6 s on 16 vCPUs (Intel Xeon).", "Together these used 4.0 vCPU-minutes.", "Of these, the runs added for a study of the band edges with spin–orbit coupling (methods run: r²SCAN+SOC) used 96 vCPU-seconds.", "A calculation may also rest on runs that weren't added for it."]}}